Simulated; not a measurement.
{"formula": "Mg3Au2In", "space_group": "P4/mmm", "property": "optical response and colour of a metal", "method": {"name": "r²SCAN", "program": "dft", "known_error": "In our tests on 21 metals, its reflectance near 633 nm missed the measured one by 4 percentage points in the median, but by 19 to 28 in copper, TiN and AuAl₂, and in an earlier test by 38 in VN."}, "notes": ["The spectrum is that of independent particles, without local fields or spin–orbit coupling. The free electrons' damping isn't calculated, but taken as 0.1 eV. The transitions between bands are smeared by 0.1 eV, and their lifetimes, which would smooth peaks and dips, are left out.", "A reflectance is a flat surface's at normal incidence, and the colour is that of its mirror reflection in daylight. They and ε are means over polarisations. The film is free-standing and has that mean ε, and the sunlight is AM1.5G. The sphere is far smaller than the wavelength, and a value for a range is a mean over photon energy.", "r²SCAN puts the filled d bands of Au too high, so any transitions from them begin too low, in a true metal by some tenths of an eV.", "The lowest plasmon is taken as the first energy at which ε₁ rises through zero with an ε₂ under 2, or under 5 if that zero is sharp. The strongest peak of energy loss can lie far higher. Over 8 eV ε₁ often grazes zero, so the plasmon can be many eV wide, and another zero could have counted. Its energy hasn't been tested against measurement."], "values": {"unscreened_plasma_energy_of_free_electrons_eV": 8.31, "least_unscreened_plasma_energy_over_polarisations_eV": 8.06, "polarisation_of_plasmon_and_onset": "none, as they are those of the mean ε", "lowest_plasmon_eV": 9.72, "interband_onset_eV": null, "reflectance_percent": {"450 nm": 80, "550 nm": 86, "633 nm": 89, "650 nm": 90}, "permittivity_at_633_nm": {"ε1": -28, "ε2": 9.1}, "interband_ε2": {"0.5 eV": 71, "0.75 eV": 67, "1 eV": 54, "1.25 eV": 35, "1.5 eV": 21, "2 eV": 7.8, "3 eV": 4.9, "5 eV": 2.4}, "plasmonic_quality_−ε1/ε2_at_633_nm": 3.1, "colour_CIELAB": {"L*": 94, "a*": 2, "b*": 4, "C*": 4}, "sunlight_absorbed_by_an_opaque_piece_percent": 13, "daylight_through_a_10_nm_film_percent": 27, "width_of_hyperbolic_range_eV": 0.0, "absorption_of_a_small_sphere_in_water_um2_per_um3": {"400 to 700 nm": 8.9, "700 to 1350 nm": 1.2}, "mean_interband_ε2_from_800_to_2500_nm": 51}, "structure": {"cell": {"a": 3.276, "c": 10.768}, "sites": [["Mg", "1a", 0, 0, 0], ["Mg", "2g", 0, 0, 0.2994], ["Au", "2h", 0.5, 0.5, 0.1519], ["In", "1d", 0.5, 0.5, 0.5]], "relaxed_in": "r²SCAN", "starting_structure": "a calculated one from the Alexandria database"}, "ground_state": {"method": "r²SCAN", "program": "dft", "energy_above_hull_meV_per_atom": 29, "magnetic_order": "none"}, "notes_on_the_results": {"notes": ["The free electrons' plasma energy is 8.31 eV (8.4 across c and 8.1 along c). With the transitions between bands, the lowest plasmon lies at 9.72 eV, where the mean ε₁ rises through zero and ε₂, with the free electrons' part, is 1.2.", "Up to 8 eV, the mean ε₂ of the transitions between bands has a local peak of 2.5 at 5.4 eV. It is already over 1 at 0.3 eV, the lowest energy that is looked at, so no onset is given. A clear window, in which it stays under 1 just above the plasmon, is looked for only where the plasmon lies under 5 eV.", "Between 0.5 and 5 eV, a small sphere of it in water absorbs with its most prominent peak at 4.62 eV, where its cross-section for each volume is 251 μm² per μm³ and ε is −3.5 + 1.9i. The sphere's plasmon needs ε₁ near −3.5 and a small ε₂."]}, "run_times": {"this_property": ["r²SCAN single point with independent-particle optics (6 atoms, 512 k-points, 128-point k-mesh for the optics, 77 bands, k·p interpolation between the k-points): 46 s on 4 vCPUs (AMD EPYC)."]}}